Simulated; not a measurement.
{"property": "formation energy and charge levels of a defect in a 2D semiconductor or insulator", "host": "monolayer h-BN (honeycomb)", "formula": "BN", "defect": "O on a site of N beside a vacancy on a site of N", "symbol": "O_N–v_N", "series": ["Atoms on a site of N, beside a vacancy on a site of N, in monolayer h-BN, with what is put in changing", "Monolayers with O on the site of an anion beside a vacancy on the site of an anion, with the host changing"], "method": "Plane-wave PAW DFT in our DFT code, on a free-standing monolayer that repeats only in its plane, with no symmetry and no vibrations. r²SCAN+rVV10 made 70 rough relaxations in a cell of 50 sites at one k-point, from different sites, remade bonds, random moves and net spins, and from the lowest neutral shapes among 120 relaxations in the learned potential PET-MAD and in another. r²SCAN+rVV10 relaxed the lowest few at each charge in the main cell of 162 sites at Γ, and HSE06, which has no dispersion here, relaxed the lowest few of those, and each charge's shape at the next. r²SCAN+rVV10 also tried HSE06's lowest. rev-vdW-DF2 relaxed only r²SCAN+rVV10's lowest, or failing that HSE06's. Each of these three functionals has its own lattice, which is held. Forces were brought under 0.025 eV/Å. The charges from −2 to +2 were tried. The screened hybrid is a single point on HSE06's structure. It is r²SCAN with a share of exact exchange that follows the sheet's calculated screening, from 18% at short range to 100% at long range. Spin–orbit coupling is only in the values that name it, which are single points with any moment along the normal. Each listed charge's lowest state in the main cell was tested by our DFT code's search for lower electronic states. A charged cell is corrected to a lone defect by our own form of the dielectric-slab correction (after Komsa and others, Phys. Rev. X 4, 031044), with r²SCAN+rVV10's static polarisabilities and the far atoms' potentials.", "lab_check_and_known_error": "This kind missed its lab check for levels, sites and ionisation energies, and passed it for the type of doping. The levels were measured by tunnelling in Mo and W dichalcogenides on substrates, while these sheets are free, and are themselves uncertain by 0.1 to 0.35 eV. With spin–orbit shifts added, HSE06's one-electron levels missed 21 measured depths by 0.30 eV on average (14% of the gap, against a mark of 10%), mostly by being shallower, and ordered 87% of clearly different pairs rightly. Its charge transition levels missed 12 by 0.29 eV (15%), the screened hybrid's by 0.27 (14%), and both ordered only 55% rightly. HSE06 had the measured type of doping in 24 of 26 cases, and the site, shape or spin in 10 of 14, some of them measured on thicker crystals, and two hosts' ionisation energies missed by 3% on average. Before doubtful measurements were set aside those were 25 of 29, 10 of 15 and, for three hosts, 6%. No formation energy was checked against a measurement. In r²SCAN+rVV10, and mostly in Mo and W dichalcogenides, a cell about twice as large moved formation energies and levels by 0.02 eV on average (under 1% of the mean energy or gap), though a shallow carrier's can move by 0.2. In that functional VASP repeated 49 formation energies to 0.02 eV on average (0.7% of their mean size), and 99 levels to under 0.01 eV (0.3% of the gap). In 59 cases from across this kind, a search with three times the starts found an HSE06 state that was over 0.1 eV lower (4% of a typical gap) at 10 of 195 charges, by up to 0.85 eV, though at none in a Mo or W dichalcogenide.", "definitions": "A defect counts as named while its guests stay near their sites and no other atom leaves its own by most of a bond. Other defects of the same atoms, such as swaps, weren't searched in full. Charge transition levels are thermodynamic, between the lowest shapes and spins found at each charge, and include the weakly screened energy of charging a sheet in vacuum. Of the band gaps, only the screened hybrid's and G₀W₀'s have that energy too, so a level just beyond another method's edge (a negative depth) can be inside a free sheet's gap. The screened hybrid's depths can be a few tenths of an eV too large, as its gap is mostly wider than G₀W₀'s and lacks spin–orbit coupling. A substrate or a dielectric would narrow the gap, and make donors and acceptors shallower. A carrier spreads over the cell if its mean weight on the outer half of the atoms is over 60% of that on all. A charge that is only such a carrier isn't counted, and a method that doesn't hold a charge has no value for its levels. A defect that is positive at mid-gap acts as a donor, and one that is negative as an acceptor, while a neutral one may still be a deep trap. There two charges are given where a level lies within 0.1 eV, and a neutral defect's spread carrier counts as given up. The screening length is 2π times the in-plane polarisability. One-electron levels are Kohn–Sham eigenvalues above that method's valence band, aligned by the far atoms with no charge correction. They're among the ten bands on either side of the last filled one, less those that spread over the cell. Without spin or spin–orbit coupling each holds two electrons. HSE06's solid reservoirs have r²SCAN+rVV10's cells, which are scaled to its own minimum unless they hold layers, chains or molecules. In a limit that is rich in one of the host's elements, the monolayer sets the other's, and no further compound is considered. A method in which the monolayer is unstable against its elements has no such limits. Heights count from the bent sheet, and nearest atoms are in Å from the defect's middle, with z along the normal. Moments are Hirshfeld's. A small v is a vacancy.", "notes": ["The bottom of this sheet's conduction band is a weakly bound state near the vacuum level, so depths from it are less sure.", "O_N–v_N(-1) bends or strains the whole cell, so its energy depends on the cell's size.", "In HSE06 the level to the charge -2 lies well inside the conduction band, and isn't listed.", "In HSE06 the charge +2 is stable over less than 0.15 eV, which is within the method's error."], "host_values": {"lattice_constants_Å": {"HSE06": [2.495], "r²SCAN+rVV10": [2.499], "rev-vdW-DF2": [2.509]}, "bonds_in_HSE06_Å": {"B–N": [1.44]}, "band_gap_eV": {"HSE06": 5.67, "screened hybrid": 7.72, "r²SCAN+rVV10": 5.21, "rev-vdW-DF2": 4.36, "r²SCAN+rVV10 with spin–orbit coupling": 5.21, "G₀W₀ from r²SCAN, on HSE06's structure": 7.34}, "valence_band_from_the_vacuum_eV": {"HSE06": -6.57, "screened hybrid": -7.85, "r²SCAN+rVV10": -6.04, "rev-vdW-DF2": -5.97, "r²SCAN+rVV10 with spin–orbit coupling": -6.04}, "static_screening_length_in_r²SCAN+rVV10_Å": 8.6, "formation_energy_eV_per_formula_unit": {"HSE06": -2.67, "r²SCAN+rVV10": -2.69, "rev-vdW-DF2": -2.55}}, "formation_energy_when_neutral_eV": {"caution": "Some of these results are doubtful; see the notes after them.", "from O₂ gas and N₂ gas": {"HSE06": 6.39, "r²SCAN+rVV10": 6.5, "rev-vdW-DF2": 6.12}, "on the two limits": "They are lower bounds, since a guest's own compounds with the host's elements may form first, which can raise them by several eV.", "B-rich, with O from O₂ gas": {"HSE06": 1.05, "r²SCAN+rVV10": 1.12, "rev-vdW-DF2": 1.02}, "N-rich, with O from O₂ gas": {"HSE06": 6.39, "r²SCAN+rVV10": 6.5, "rev-vdW-DF2": 6.12}, "notes_on_the_results": {"caution": ["The defect bends or strains the whole cell, so its energies depend on the cell's size, and a substrate would change them."]}}, "energy_to_part_it_into_its_two_neutral_defects_eV": {"HSE06": 3.15, "r²SCAN+rVV10": 2.84, "rev-vdW-DF2": 2.91}, "charge_with_the_Fermi_level_at_mid_gap": {"HSE06": "0", "screened hybrid": "0", "r²SCAN+rVV10": "0", "rev-vdW-DF2": "0"}, "charges_stable_within_the_gap": {"HSE06": [2, 1, 0, -1], "screened hybrid": [2, 1, 0, -1]}, "charge_transition_levels": [{"transition": "(+2/+1)", "from_the_vacuum_eV": {"HSE06": -6.52, "screened hybrid": -6.62, "r²SCAN+rVV10": -6.56, "rev-vdW-DF2": -6.62, "r²SCAN+rVV10 with spin–orbit coupling": -6.56}, "above_the_valence_band_eV": {"HSE06": 0.04, "screened hybrid": 1.23, "r²SCAN+rVV10": -0.52, "rev-vdW-DF2": -0.64, "r²SCAN+rVV10 with spin–orbit coupling": -0.52}, "below_the_conduction_band_eV": {"HSE06": 5.62, "screened hybrid": 6.49, "r²SCAN+rVV10": 5.72, "rev-vdW-DF2": 5.01, "r²SCAN+rVV10 with spin–orbit coupling": 5.72}}, {"transition": "(+1/0)", "from_the_vacuum_eV": {"HSE06": -5.48, "screened hybrid": -5.49, "r²SCAN+rVV10": -5.28, "rev-vdW-DF2": -5.55, "r²SCAN+rVV10 with spin–orbit coupling": -5.29}, "above_the_valence_band_eV": {"HSE06": 1.08, "screened hybrid": 2.36, "r²SCAN+rVV10": 0.76, "rev-vdW-DF2": 0.43, "r²SCAN+rVV10 with spin–orbit coupling": 0.76}, "below_the_conduction_band_eV": {"HSE06": 4.58, "screened hybrid": 5.36, "r²SCAN+rVV10": 4.45, "rev-vdW-DF2": 3.94, "r²SCAN+rVV10 with spin–orbit coupling": 4.45}}, {"transition": "(0/-1)", "from_the_vacuum_eV": {"HSE06": -2.12, "screened hybrid": -2.22, "r²SCAN+rVV10": -2.26, "rev-vdW-DF2": -2.4, "r²SCAN+rVV10 with spin–orbit coupling": -2.26}, "above_the_valence_band_eV": {"HSE06": 4.45, "screened hybrid": 5.63, "r²SCAN+rVV10": 3.79, "rev-vdW-DF2": 3.57, "r²SCAN+rVV10 with spin–orbit coupling": 3.79}, "below_the_conduction_band_eV": {"HSE06": 1.22, "screened hybrid": 2.09, "r²SCAN+rVV10": 1.42, "rev-vdW-DF2": 0.79, "r²SCAN+rVV10 with spin–orbit coupling": 1.42}}], "agreement_of_the_methods": "HSE06, r²SCAN+rVV10 and rev-vdW-DF2 agree on the sign of the formation energy from the elements, and span 0.38 eV, or 6% of the largest. HSE06, screened hybrid, r²SCAN+rVV10 and rev-vdW-DF2 agree on its charge at mid-gap. From the vacuum, the 4 functionals' (+2/+1) levels span 0.10 eV, or 2% of HSE06's gap. From the vacuum, the 4 functionals' (+1/0) levels span 0.27 eV, or 5% of HSE06's gap. From the vacuum, the 4 functionals' (0/-1) levels span 0.28 eV, or 5% of HSE06's gap.", "states": [{"charge": 2, "method": "HSE06", "net_spin_μB": 0, "structure": "One O lies on a site of N, with 3 B at 1.47 (×2) and 1.52 Å. A site of N is empty, and around it B–B is 2.34, 2.52 and 2.60 Å, against 2.50 Å in the perfect sheet. The two sites are 2.50 Å apart.", "Bader_charges_e": ["O -1.65"], "one_electron_levels_in_the_gap_eV": {"HSE06": ["2.62: empty, 78% on B, 19% on N", "3.19: empty, 81% on B, 15% on N", "4.19: empty, 82% on B, 16% on N", "4.69: empty, 76% on B, 18% on N, 6% on O", "4.93: empty, 74% on B, 23% on N", "4.96: empty, 75% on B, 23% on N", "5.26: empty, 54% on B, 36% on N, 10% on O", "5.31: empty, 72% on B, 26% on N", "5.55 (×2): empty, 72% on B, 27% on N"], "r²SCAN+rVV10 with spin–orbit coupling": ["1.90 (×2): empty", "2.44 (×2): empty", "3.34 (×2): empty", "3.95 (×2): empty", "4.18 (×2): empty", "4.22 (×2): empty", "4.58 (×2): empty", "4.81 (×6): empty"]}, "charge_correction_eV": 3.5, "nearest_atoms": ["O 0.62 -1.06 0.00", "B -0.61 -0.27 -0.01", "B 0.61 1.73 -0.01", "B 1.93 -0.38 -0.01", "B 0.63 -2.58 0.00", "B -1.98 1.85 -0.01", "N -1.79 -1.02 -0.01", "N 0.58 3.14 -0.01", "N 1.83 1.03 -0.01", "N -0.61 -3.23 -0.01", "N 1.87 -3.24 0.00", "N -1.86 3.21 0.00", "N 3.11 -1.11 0.00", "N -3.11 1.06 -0.01", "B -1.85 -2.51 -0.01", "B -3.12 -0.37 -0.02", "B -0.62 3.95 0.00", "B 3.14 -2.55 0.01"]}, {"charge": 1, "method": "HSE06", "net_spin_μB": 1, "structure": "One O lies 0.08 Å along the normal and 0.05 Å sideways from a site of N, with 3 B at 1.44, 1.48 and 1.57 Å. A site of N is empty, and around it B–B is 2.03, 2.41 and 2.52 Å, against 2.50 Å in the perfect sheet. The two sites are 2.50 Å apart. The sheet bends by 0.3 Å across the cell.", "largest_moments_μB": ["B 0.31", "B 0.25", "B 0.13"], "Bader_charges_e": ["O -1.65"], "one_electron_levels_in_the_gap_eV": {"HSE06": ["1.38: up, filled, 76% on B, 21% on N", "4.26: up, empty, 81% on B, 15% on N", "5.18: up, empty, 72% on B, 24% on N", "5.38: up, empty, 75% on B, 20% on N, 5% on O", "5.57: up, empty, 77% on B, 20% on N", "3.33: down, empty, 81% on B, 16% on N", "4.85: down, empty, 79% on B, 16% on N, 5% on O", "5.42: down, empty, 75% on B, 21% on N, 5% on O", "5.53: down, empty, 61% on B, 34% on N, 5% on O"], "r²SCAN+rVV10 with spin–orbit coupling": ["1.14: filled", "2.70: empty", "3.44: empty", "4.12: empty", "4.42: empty", "4.63: empty", "4.68: empty", "4.79: empty", "4.91: empty", "5.00: empty", "5.04: empty", "5.11 (×2): empty", "5.19 (×2): empty"]}, "charge_correction_eV": 0.86, "nearest_atoms": ["O 0.64 -1.06 0.08", "B -0.58 -0.11 -0.13", "B 0.51 1.61 -0.15", "B 0.63 -2.54 0.05", "B 1.91 -0.39 0.10", "B -1.95 1.81 0.39", "N -1.79 -0.95 -0.13", "N 0.53 3.08 -0.18", "N 1.82 1.01 0.03", "N -0.61 -3.19 -0.07", "N 1.86 -3.23 0.11", "N 3.11 -1.11 0.15", "N -1.89 3.20 0.24", "N -3.13 1.07 0.26", "B -1.84 -2.44 -0.13", "B -0.65 3.90 -0.01", "B -3.11 -0.34 0.02", "B 3.13 -2.55 0.15"], "next_states_found": [{"higher_by_eV": {"HSE06": 0.11}, "net_spin_μB": 1, "structure": "One O lies 0.15 Å sideways from a site of N, with 2 B at 1.37 and 1.39 Å. From it, that site's other neighbours are 1 B at 2.22 Å. A site of N is empty, and around it B–B is 1.84, 2.09 and 2.67 Å, against 2.50 Å in the perfect sheet. The two sites are 2.50 Å apart. Of the host's atoms, these have drawn together: B–B from 2.50 to 1.84 Å."}]}, {"charge": 0, "method": "HSE06", "net_spin_μB": 0, "structure": "One B lies 0.61 Å sideways from a site of N, with 1 N at 1.57 Å and 2 B at 1.68 and 1.84 Å. One O lies 0.32 Å along the normal and 0.20 Å sideways from a site of N, with 2 B at 1.36 Å. A site of B is empty. The sheet bends by 0.8 Å across the cell.", "Bader_charges_e": ["B +0.77", "O -1.63"], "one_electron_levels_in_the_gap_eV": {"HSE06": ["0.97: filled, 81% on B, 15% on N", "3.90: empty, 82% on B, 17% on N"], "r²SCAN+rVV10 with spin–orbit coupling": ["1.06 (×2): filled", "3.04 (×2): empty"]}, "nearest_atoms": ["B -0.68 0.88 -0.09", "O 1.06 -0.84 0.62", "N -1.53 -0.44 -0.11", "B 0.84 1.88 0.15", "B 0.97 -2.18 0.39", "B 2.20 -0.12 0.49", "B -1.80 2.09 -0.43", "B -1.51 -1.96 0.04", "N 0.81 3.38 0.03", "N -0.32 -2.79 0.20", "B -2.90 0.06 -0.35", "N 2.19 -2.94 0.34", "N 3.45 -0.80 0.44", "N 2.14 1.31 0.37", "N -3.04 1.46 -0.62", "N -1.69 3.52 -0.36", "B -0.41 4.17 -0.15", "B 3.44 -2.23 0.38"]}, {"charge": -1, "method": "HSE06", "net_spin_μB": 1, "structure": "One B lies 0.52 Å sideways from a site of N, with 2 B at 1.62 and 1.71 Å and 1 N at 1.71 Å. One O lies 0.37 Å along the normal and 0.21 Å sideways from a site of N, with 2 B at 1.37 Å. A site of B is empty. The sheet bends by 0.8 Å across the cell.", "largest_moments_μB": ["B 0.40", "B 0.18", "B 0.14"], "Bader_charges_e": ["B +0.64", "O -1.63"], "one_electron_levels_in_the_gap_eV": {"HSE06": ["0.20: up, filled, 83% on N, 16% on B", "0.59: up, filled, 83% on N, 16% on B", "2.08: up, filled, 83% on B, 14% on N", "3.74: up, filled, 83% on B, 17% on N", "0.24: down, filled, 83% on N, 16% on B", "0.65: down, filled, 83% on N, 16% on B", "2.30: down, filled, 84% on B, 13% on N", "5.48: down, empty, 84% on B, 15% on N"], "r²SCAN+rVV10 with spin–orbit coupling": ["0.24 (×2): filled", "0.61: filled", "0.66: filled", "2.14: filled", "2.35: filled", "3.35: filled", "4.68: empty"]}, "charge_correction_eV": 0.92, "nearest_atoms": ["B -0.64 0.93 -0.09", "O 1.04 -0.87 0.74", "N -1.57 -0.50 -0.09", "B 0.79 1.83 0.16", "B 0.94 -2.20 0.47", "B 2.17 -0.13 0.59", "B -1.77 2.05 -0.38", "B -1.55 -1.96 0.06", "N 0.80 3.38 0.04", "N -0.34 -2.82 0.25", "N 2.17 -2.96 0.41", "N 3.43 -0.82 0.53", "N 2.12 1.29 0.45", "B -2.90 0.02 -0.30", "N -3.04 1.43 -0.52", "N -1.70 3.51 -0.35", "B 3.41 -2.25 0.45", "B -0.42 4.15 -0.15"]}], "lowest_neutral_shapes_of_the_search": [{"method": "r²SCAN+rVV10, roughly, in the small cell", "above_the_lowest_eV": 0.0, "net_spin_μB": 0, "structure": "One B lies 0.60 Å sideways from a site of N, with 1 N at 1.59 Å and 2 B at 1.68 and 1.85 Å. One O lies 0.33 Å along the normal and 0.22 Å sideways from a site of N, with 2 B at 1.37 Å. A site of B is empty. The sheet bends by 0.5 Å across the cell."}, {"method": "r²SCAN+rVV10, roughly, in the small cell", "above_the_lowest_eV": 0.86, "net_spin_μB": 0, "structure": "One B lies 0.35 Å along the normal and 0.85 Å sideways from a site of N, with 1 O at 1.36 Å, 1 N at 1.50 Å and 1 B at 1.70 Å. From it, that site's other neighbours are 1 B at 2.25 Å. One O lies 1.09 Å along the normal and 0.60 Å sideways from a site of N, with 2 B at 1.36 and 1.42 Å. A site of B is empty. A site of N is empty, and around it B–B is 2.05 Å, against 2.50 Å in the perfect sheet. The sheet bends by 0.5 Å across the cell."}], "run_times": ["r²SCAN+rVV10 single point in our DFT code (50 atoms): 9 s on 4 vCPUs (AMD EPYC).", "r²SCAN+rVV10 rough relaxations of the search, up to eight in turn, in our DFT code, 16 runs (49 atoms): 60 to 1,766 s each on 4 vCPUs (AMD EPYC, Intel Xeon).", "relaxations with a learned potential, and not DFT (49 atoms): 10 s on one shared H100.", "relaxations with the learned potential PET-MAD, and not DFT (49 atoms): 107 s on 16 vCPUs (Intel Xeon).", "r²SCAN+rVV10 single point in our DFT code, 7 runs (161 to 162 atoms): 28 to 775 s each on 16 vCPUs (AMD EPYC, Intel Xeon).", "r²SCAN+rVV10 relaxation in our DFT code, 6 runs (161 atoms): 151 to 784 s each on 16 vCPUs (AMD EPYC, Intel Xeon).", "HSE06 single point in our DFT code (162 atoms): 16 s on one H200.", "HSE06 relaxation in our DFT code, 6 runs (161 atoms): 17 to 123 s each on one H100.", "HSE06 relaxation in our DFT code, 4 runs (161 atoms): 358 to 1,282 s each on 16 vCPUs (AMD EPYC, AMD EPYC 9755, Intel Xeon).", "HSE06 search for a lower electronic state in our DFT code, 5 runs (161 atoms): 26 to 280 s each on one H100.", "r²SCAN+rVV10 search for a lower electronic state in our DFT code, 5 runs (161 atoms): 168 to 2,568 s each on 16 vCPUs (AMD EPYC, Intel Xeon).", "screened hybrid single point in our DFT code (162 atoms): 33 s on one H200.", "screened hybrid single point with a search for a lower electronic state in our DFT code, 5 runs (161 atoms): 39 to 154 s each on one H100.", "rev-vdW-DF2 single point in our DFT code (162 atoms): 27 s on 16 vCPUs (AMD EPYC).", "rev-vdW-DF2 relaxation with a search for a lower electronic state in our DFT code, 5 runs (161 atoms): 143 to 688 s each on 16 vCPUs (AMD EPYC, Intel Xeon).", "r²SCAN+rVV10 spin–orbit single point in our DFT code (162 atoms): 14 s on one H200.", "r²SCAN+rVV10 spin–orbit single point with a search for a lower electronic state in our DFT code, 5 runs (161 atoms): 11 to 53 s each on one H100."]}